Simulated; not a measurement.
{"formula": "USiAsO", "space_group": "Pmmn", "property": "magnetic ground state among collinear orders", "method": {"name": "r²SCAN", "program": "dft", "known_error": "On compounds of Ce, Yb and the actinides in our tests, it told rightly whether a magnet has a net moment or is an antiferromagnet in 29 of 41, and gave moments to 30 of 43 that have no magnetic order. Its competing phases and elements may have used any of our builds. Put on one zero, their energies agreed within 0.13 meV per atom in nine of ten, but about one magnetic run in fifty ended in another state."}, "notes": ["The moments are spins alone, and a site's is that within a sphere whose radius is about 0.4 of its atom's shortest bond.", "The values with spin–orbit coupling rest on a further run, with no atom moved and the spins started along c. All the others leave it out. A small change in an actinide's spin doesn't show that the coupling matters little.", "A partly filled 5f shell has several states in r²SCAN, and a calculation can end in one that is up to 0.1 eV per atom above the lowest, with another gap and another ranking of the magnetic orders. In our tests, r²SCAN's volumes for metals with moments on uranium ran from 4% too small to 7% too large. An order of the 5f electrons can distort a crystal far more here than it really does: in our tests it strained a cubic one by 3.5%.", "The moments on uranium are the spins alone, without the orbital moment, which opposes the spin and is usually as large or larger. The real moments on uranium, and their order, may be quite different, and in many such metals they vanish.", "The fillings of the 5f orbitals in these states weren't compared, so some of the difference between them may not be a coupling of the spins.", "DFT can miss strong correlation in the 5f bands of uranium, so the real states at the Fermi level may be quite different.", "r²SCAN can give a metal moments that are too large, or that the real one lacks, and can choose the wrong order."], "caution": "Some of these results are doubtful; see the notes after them.", "structure": {"origin_choice": 2, "cell": {"a": 3.632, "b": 3.89, "c": 10.363}, "sites": [["U", "2a", 0.25, 0.25, 0.1322], ["Si", "2b", 0.25, 0.75, 0.4433], ["As", "2a", 0.25, 0.25, 0.7266], ["O", "2b", 0.25, 0.75, 0.0008]], "relaxed_in": "r²SCAN", "starting_structure": "a calculated one from the Open Quantum Materials Database"}, "values": {"magnetic_order": "antiferromagnetic", "kind_of_order_is_decided_in_this_method": true, "net_moment_μB_per_formula_unit": 0.0, "site_moments_μB": {"U": [1.73, -1.73]}, "with_spin_orbit": {"sizes_of_spin_moments_μB": {"U": 1.61}}, "without_it_on_the_same_k_points": {"sizes_of_spin_moments_μB": {"U": 1.74}}, "list_of_orders_from_another_structure_or_filling": [{"order": "the ground state's order (spins opposed in half of the U–U pairs at 3.73 Å, half at 3.77 Å and half at 7.96 Å)", "energy_meV_per_magnetic_atom": -11.1}, {"order": "spins opposed in none of the U–U pairs at 3.73 Å, all at 3.77 Å and none at 7.96 Å", "energy_meV_per_magnetic_atom": -8.6}, {"order": "parallel spins", "energy_meV_per_magnetic_atom": 0}, {"order": "spins opposed in half of the U–U pairs at 3.73 Å, 3/4 at 3.77 Å and 3/4 at 7.96 Å", "energy_meV_per_magnetic_atom": 0.1}, {"order": "spins opposed in all of the U–U pairs at 3.73 Å, half at 3.77 Å and half at 7.96 Å", "energy_meV_per_magnetic_atom": 18.7}]}, "ground_state": {"method": "r²SCAN", "program": "dft", "energy_above_hull_meV_per_atom": 300}, "notes_on_the_results": {"notes": ["By their coarse meshes of k-points, the list's energies can be several meV off.", "The runs in the list of orders had another structure, spin state or filling of the orbitals than the ground state, so their energies don't measure the coupling of its spins.", "The crystal's relaxation began in space group P4/nmm with 8 atoms in the primitive cell, and didn't keep that symmetry.", "Spins are parallel out to 3.63 Å, and opposed in half of the U–U pairs at 3.82 Å and in all at 3.89 Å. The spins form alternating (0 1 −2) layers, 3.1 Å apart. In the usual tetragonal axes of the undistorted crystal, they are (102) layers.", "This is the lowest state found from nine collinear starts. The list's distances and energies, per U, are from rougher runs with fewer k-points, on the structure to which parallel spins first relaxed. With the two compared states relaxed and with the full k-points, this state lies 46 meV per U below parallel spins. The list leaves out further states, from +0.4 up.", "This order ends lower than in the list, after a relaxation that strains the crystal by up to 4.3% and shifts atoms by up to 0.58 Å.", "Parallel spins gain 383 meV per U by a distortion that changes the crystal's symmetry, to which an opposed order led, and the comparison allows for that. Much of that gain may come from another filling of the f orbitals, and not from the atoms' moves."]}}